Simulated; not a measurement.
{"formula": "YMnB4", "space_group": "Pbam", "property": "magnetic moments under pressure", "method": {"name": "r²SCAN, from cells of slightly less and more volume with the shape and atoms relaxed, at 0 K", "program": "dft", "known_error": "In our tests of r²SCAN on three strongly magnetic metals, the net moment's fall with pressure was within 12% of the measured one in two of them, but three times too small in YFe₂, and in 29 crystals whose d ln m/d ln V was 1 or more, another meta-GGA found no magnetic order in half, and typically differed by a factor of two in the rest."}, "notes": ["The remaining notes are on the crystal's structure and ground state.", "r²SCAN can give a metal moments that are too large, or that the real one lacks, and can choose the wrong order."], "values": {"log_moment_slope_with_log_volume": 2.49, "hydrostatic_bulk_modulus_GPa": 185}, "structure": {"cell": {"a": 5.943, "b": 11.519, "c": 3.406}, "sites": [["Y", "4g", 0.1269, 0.1508, 0], ["Mn", "4g", 0.1327, 0.4138, 0], ["B", "4h", 0.0234, 0.6909, 0.5], ["B", "4h", 0.1122, 0.5466, 0.5], ["B", "4h", 0.1375, 0.9678, 0.5], ["B", "4h", 0.2158, 0.8151, 0.5]], "relaxed_in": "r²SCAN", "starting_structure": "a calculated one from the Materials Project"}, "ground_state": {"method": "r²SCAN", "program": "dft", "energy_above_hull_meV_per_atom": 0, "magnetic_order": "antiferromagnetic"}, "notes_on_the_results": {"notes": ["With 2% less and more volume (steps of 0.02 in ln V), and the shape and atoms relaxed, in the same magnetic order, the pressure changes by +3.87 and −3.52 GPa, which is a bulk modulus of 185 GPa. Each 1% of volume changes a by 0.28%, b by 0.29% and c by 0.43%.", "The integral of the spin density's size, which is 0.46 μB per atom, changes by −4.99% when squeezed and by +4.98% when stretched, so d ln m/d ln V is 2.49."]}, "run_times": {"this_property": ["r²SCAN relaxation in a fixed cell, 7 runs (48 atoms, 216 k-points, spin-polarised): from 2.6 min (2 steps) to 4.2 min (3 steps) on 16 vCPUs (AMD EPYC), summing to 22 min."]}}